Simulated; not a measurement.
{"formula": "Ge2MoO6", "space_group": "C2/c", "property": "surface energy and band edges", "of": {"face": "(1 0 0)", "terminations": ["2 O, with Ge at 0.59 Å beneath it as cut", "O, with Mo at 1.06 Å beneath it as cut"]}, "method": {"name": "r²SCAN+U (U = 2.7 eV on Mo) on a slab", "program": "dft"}, "notes": ["Those differ slightly, which adds to the error of any difference between the runs, and can by itself fail a check.", "The cut parts a slightly buckled plane of atoms, and a face that ends in the whole plane can have very different values.", "The cut breaks 3.9 Ge–O (1.78 Å) and 3.9 Mo–O (1.94 Å) bonds per nm², for the two new faces together.", "The slab's two sides differ, so its energy and stress are their means, and any pair of numbers is in the order of the terminations.", "With a U, the d or f electrons at a face may have several states, and no other was sought.", "The slab is bare and stoichiometric. A learned potential (PET-OMat) chose its cut.", "The remaining notes are on the crystal's structure and ground state.", "The gap in r²SCAN+U may be too narrow, but a U on Mo or W can also open a gap in a crystal that is really a metal.", "r²SCAN+U can choose the wrong magnetic order, or give one to a crystal that really has none."], "caution": "Some of these results are doubtful; see the notes after them.", "structure": {"cell": {"a": 9.91, "b": 9.035, "c": 5.649, "beta": 109.71}, "sites": [["Ge", "8f", 0.1961, 0.0879, 0.2373], ["Mo", "4e", 0, 0.4077, 0.25], ["O", "8f", 0.1138, 0.4272, 0.6428], ["O", "8f", 0.1308, 0.0087, 0.4571], ["O", "8f", 0.1357, 0.2683, 0.1957]], "relaxed_in": "r²SCAN+U (U = 2.7 eV on Mo)", "starting_structure": "a calculated one from the Alexandria database", "slab": {"atoms": 90, "thickness_A": 23.3, "surface_cell": {"a": 5.65, "b": 9.03, "gamma": 90.0}}}, "values": {"mean_surface_energy_J_per_m2": null, "ionisation_energy_eV": null, "electron_affinity_eV": null}, "ground_state": {"method": "r²SCAN+U", "program": "dft", "energy_above_hull_meV_per_atom": 109, "magnetic_order": "ferromagnetic"}, "notes_on_the_results": {"notes": ["As cut, the slab has an electric field inside, from a polar cut or from charge that passes between its sides, and it wasn't relaxed. Another termination of this face needn't have one. Such a field tilts a slab's levels, and makes its energy depend on its thickness. So its figures are unreliable, and none is given as a value.", "The remaining notes are on the crystal's structure and ground state.", "A U works against bonds between atoms of Mo or W, and favours moments in their place. In this crystal, atoms of Mo or W have moments, and their polyhedra share edges or faces. Not all such neighbours really bond. But if these do, their moments, their couplings and the gap may be false, and a form with shorter bonds may be more stable. An oxide may also seem much more stable than it is: of 36 with such moments, the U lowered the energy above the hull in 28, and by over 100 meV per atom in 11."], "on_the_method": {"known_error": "None applies, since it gives no value."}}, "run_times": {"this_property": ["The learned potential PET-OMat, first guess at the structure, which DFT may not use (18 atoms): 8 s on 4 vCPUs (Intel Xeon).", "The learned potential PET-OMat, screening and relaxations of candidate slabs, 4 runs: from 77 s (at most 96 atoms, 1 face) to 9.1 min (at most 200 atoms, 2 faces) on 16 vCPUs, summing to 19 min.", "r²SCAN+U relaxation in a fixed cell, 2 runs (spin-polarised): 4 s (18 atoms, 54 k-points, 6 steps) and 10 s (54 atoms, 9 k-points, cell with vacuum, 10 steps) on one H100 GPU.", "r²SCAN+U relaxation in a fixed cell, 5 runs (spin-polarised, cell with vacuum): from 69 s (36 atoms, 9 k-points, 10 steps) to 5.5 min (54 atoms, 6 k-points, 33 steps) on 16 vCPUs, summing to 17 min.", "r²SCAN+U relaxation in a fixed cell, 3 runs (spin-polarised): from 81 s (18 atoms, 72 k-points, 6 steps) to 17 min (36 atoms, 9 k-points, cell with vacuum, 11 steps) on 4 vCPUs, summing to 20 min.", "r²SCAN+U single point, 4 runs (spin-polarised): from 21 s (18 atoms, 54 k-points) to 88 s (36 atoms, 12 k-points, cell with vacuum) on 4 vCPUs, summing to 2.8 min.", "r²SCAN+U single point (54 atoms, 9 k-points, spin-polarised, cell with vacuum): 4 s on one H100 GPU.", "r²SCAN+U single point, 10 runs (spin-polarised): from 21 s (36 atoms, 6 k-points, cell with vacuum) to 16 min (90 atoms, 60 k-points, cell with vacuum) on 16 vCPUs (AMD EPYC), summing to 28 min.", "r²SCAN+U single point with band energies, 3 runs (spin-polarised, cell with vacuum): from 2.4 min (54 atoms, 12 k-points, bands at 29 k-points) to 6.1 min (90 atoms, 12 k-points, bands at 22 k-points) on 16 vCPUs (AMD EPYC), summing to 13 min.", "r²SCAN+U single point with band energies (18 atoms, 36 k-points, bands at 1 k-point, spin-polarised): 21 s on 4 vCPUs (AMD EPYC).", "HSE06 single point with band energies (18 atoms, 36 k-points, bands at 5 k-points, spin-polarised): 51 s on 16 vCPUs (AMD EPYC).", "PBEsol+U single point, 2 runs (18 atoms, 12 k-points, spin-polarised): 7 to 14 s each on 4 vCPUs (Intel Xeon).", "PBEsol+U search for the lowest filling of the orbitals (18 atoms, 12 k-points, spin-polarised, light settings): 51 s on 4 vCPUs (Intel Xeon).", "HSE06 single point with band energies (18 atoms, 36 k-points, bands at 5 k-points, spin-polarised): 2.8 min on 16 vCPUs (AMD EPYC).", "HSE06 single point, 3 runs (spin-polarised, cell with vacuum): from 16 min (36 atoms, 6 k-points) to 64 min (54 atoms, 6 k-points) on 16 vCPUs (AMD EPYC), summing to 2.1 h.", "Together these used 57 vCPU-hours and 19 s of an H100.", "These runs were for 4 cuts of its faces together."]}}